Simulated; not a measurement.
{"formula": "C18H9BF10N2", "space_group": "P-1", "property": "electric field gradients and quadrupole couplings", "method": {"name": "r²SCAN+rVV10", "program": "dft", "known_error": "In our tests on 74 crystals, 83 quadrupole couplings of various elements lay typically 10% from the measured ones, and within 25% four times in five, though small ones can be far off."}, "notes": ["The gradients are for atoms at rest. Vzz is the tensor's principal value of largest size. A coupling is the size of eQVzz/h, for the isotope's tabulated quadrupole moment Q (Stone, IAEA, INDC(NDS)-0833, 2021). A site's number counts its element's sites in the structure's order.", "Our tests had no ²H, and no ¹⁴N in a molecule. Where water or a CH₃, NH₃ or NH₄ group turns, a measured coupling is an average, and can be far smaller.", "The remaining notes are on the crystal's structure and ground state.", "In a crystal of molecules, the gap in r²SCAN+rVV10 was typically 35 to 45% narrower than by G₀W₀ in our tests."], "caution": "Some of these results are doubtful; see the notes after them.", "structure": {"cell": {"a": 8.215, "b": 10.046, "c": 10.324, "alpha": 99.33, "beta": 91.87, "gamma": 108.49}, "sites": [["C", "2i", 0.0092, 0.049, 0.2825], ["C", "2i", 0.0372, 0.6707, 0.1684], ["C", "2i", 0.0534, 0.1738, 0.3717], ["C", "2i", 0.0925, 0.0392, 0.1659], ["C", "2i", 0.101, 0.6617, 0.0456], ["C", "2i", 0.1215, 0.6397, 0.2718], ["C", "2i", 0.1835, 0.2962, 0.3467], ["C", "2i", 0.221, 0.1563, 0.143], ["C", "2i", 0.2464, 0.6212, 0.0291], ["C", "2i", 0.2682, 0.6003, 0.2614], ["C", "2i", 0.3204, 0.1594, 0.0251], ["C", "2i", 0.3267, 0.593, 0.137], ["C", "2i", 0.3283, 0.7153, 0.6186], ["C", "2i", 0.3784, 0.8396, 0.7126], ["C", "2i", 0.3912, 0.0599, 0.4143], ["C", "2i", 0.4134, 0.6962, 0.5065], ["C", "2i", 0.4456, 0.1865, 0.5053], ["C", "2i", 0.4801, 0.0469, 0.3037], ["H", "2i", -0.0098, 0.1826, 0.4613], ["H", "2i", 0.0575, 0.9415, 0.094], ["H", "2i", 0.0915, 0.0437, 0.6979], ["H", "2i", 0.1663, 0.4277, 0.5045], ["H", "2i", 0.2613, 0.063, 0.9522], ["H", "2i", 0.3268, 0.2524, 0.9809], ["H", "2i", 0.3618, 0.3654, 0.2186], ["H", "2i", 0.4528, 0.1654, 0.0515], ["H", "2i", 0.4882, 0.5348, 0.3535], ["B", "2i", 0.3587, 0.5595, 0.3871], ["N", "2i", 0.2315, 0.4232, 0.4237], ["N", "2i", 0.2626, 0.2797, 0.2334], ["F", "2i", 0.0193, 0.6883, 0.944], ["F", "2i", 0.0546, 0.65, 0.3891], ["F", "2i", 0.1048, 0.2923, 0.8159], ["F", "2i", 0.1862, 0.6117, 0.6403], ["F", "2i", 0.2562, 0.9501, 0.4327], ["F", "2i", 0.3035, 0.6052, 0.9096], ["F", "2i", 0.2917, 0.8521, 0.819], ["F", "2i", 0.3552, 0.1913, 0.6114], ["F", "2i", 0.4305, 0.9271, 0.2137], ["F", "2i", 0.4663, 0.5526, 0.1155]], "relaxed_in": "r²SCAN+rVV10", "starting_structure": "a measured one from the Crystallography Open Database"}, "values": {"sites": {"C1": {"Vzz_1e21_V_per_m2": 3.98, "asymmetry": 0.11}, "C2": {"Vzz_1e21_V_per_m2": 4.44, "asymmetry": 0.37}, "C3": {"Vzz_1e21_V_per_m2": 1.77, "asymmetry": 0.79}, "C4": {"Vzz_1e21_V_per_m2": 1.53, "asymmetry": 0.04}, "C5": {"Vzz_1e21_V_per_m2": 4.27, "asymmetry": 0.46}, "C6": {"Vzz_1e21_V_per_m2": 4.32, "asymmetry": 0.68}, "C7": {"Vzz_1e21_V_per_m2": -2.72, "asymmetry": 0.68}, "C8": {"Vzz_1e21_V_per_m2": -3.37, "asymmetry": 0.55}, "C9": {"Vzz_1e21_V_per_m2": 4.38, "asymmetry": 0.35}, "C10": {"Vzz_1e21_V_per_m2": 2.64, "asymmetry": 0.94}, "C11": {"Vzz_1e21_V_per_m2": 1.16, "asymmetry": 0.41}, "C12": {"Vzz_1e21_V_per_m2": 4.12, "asymmetry": 0.7}, "C13": {"Vzz_1e21_V_per_m2": 4.2, "asymmetry": 0.63}, "C14": {"Vzz_1e21_V_per_m2": 4.46, "asymmetry": 0.37}, "C15": {"Vzz_1e21_V_per_m2": 4.45, "asymmetry": 0.37}, "C16": {"Vzz_1e21_V_per_m2": 2.66, "asymmetry": 0.96}, "C17": {"Vzz_1e21_V_per_m2": 4.17, "asymmetry": 0.66}, "C18": {"Vzz_1e21_V_per_m2": 4.26, "asymmetry": 0.45}, "H1": {"Vzz_1e21_V_per_m2": 2.9, "asymmetry": 0.09, "isotope": "2H", "quadrupole_coupling_size_MHz": 0.2, "highest_NQR_line_MHz": 0.154}, "H2": {"Vzz_1e21_V_per_m2": 2.94, "asymmetry": 0.09, "isotope": "2H", "quadrupole_coupling_size_MHz": 0.203, "highest_NQR_line_MHz": 0.157}, "H3": {"Vzz_1e21_V_per_m2": 2.82, "asymmetry": 0.04, "isotope": "2H", "quadrupole_coupling_size_MHz": 0.195, "highest_NQR_line_MHz": 0.148}, "H4": {"Vzz_1e21_V_per_m2": 3.64, "asymmetry": 0.15, "isotope": "2H", "quadrupole_coupling_size_MHz": 0.251, "highest_NQR_line_MHz": 0.198}, "H5": {"Vzz_1e21_V_per_m2": 2.82, "asymmetry": 0.04, "isotope": "2H", "quadrupole_coupling_size_MHz": 0.195, "highest_NQR_line_MHz": 0.148}, "H6": {"Vzz_1e21_V_per_m2": 2.73, "asymmetry": 0.04, "isotope": "2H", "quadrupole_coupling_size_MHz": 0.189, "highest_NQR_line_MHz": 0.144}, "H7": {"Vzz_1e21_V_per_m2": 3.32, "asymmetry": 0.17, "isotope": "2H", "quadrupole_coupling_size_MHz": 0.229, "highest_NQR_line_MHz": 0.182}, "H8": {"Vzz_1e21_V_per_m2": 2.77, "asymmetry": 0.04, "isotope": "2H", "quadrupole_coupling_size_MHz": 0.191, "highest_NQR_line_MHz": 0.145}, "H9": {"Vzz_1e21_V_per_m2": 1.74, "asymmetry": 0.06, "isotope": "2H", "quadrupole_coupling_size_MHz": 0.12, "highest_NQR_line_MHz": 0.092}, "B": {"Vzz_1e21_V_per_m2": -1.02, "asymmetry": 0.8, "Vzz_axis": "towards a neighbouring H", "isotope": "11B", "quadrupole_coupling_size_MHz": 1.0, "highest_NQR_line_MHz": 0.551}, "N1": {"Vzz_1e21_V_per_m2": -5.26, "asymmetry": 0.84, "isotope": "14N", "quadrupole_coupling_size_MHz": 2.6, "highest_NQR_line_MHz": 2.5}, "N2": {"Vzz_1e21_V_per_m2": -5.54, "asymmetry": 0.27, "isotope": "14N", "quadrupole_coupling_size_MHz": 2.74, "highest_NQR_line_MHz": 2.23}, "F1": {"Vzz_1e21_V_per_m2": 28.9, "asymmetry": 0.14}, "F2": {"Vzz_1e21_V_per_m2": 27.7, "asymmetry": 0.14}, "F3": {"Vzz_1e21_V_per_m2": 28.9, "asymmetry": 0.11}, "F4": {"Vzz_1e21_V_per_m2": 27.9, "asymmetry": 0.14}, "F5": {"Vzz_1e21_V_per_m2": 28.8, "asymmetry": 0.11}, "F6": {"Vzz_1e21_V_per_m2": 29.1, "asymmetry": 0.13}, "F7": {"Vzz_1e21_V_per_m2": 29.0, "asymmetry": 0.12}, "F8": {"Vzz_1e21_V_per_m2": 28.0, "asymmetry": 0.17}, "F9": {"Vzz_1e21_V_per_m2": 29.0, "asymmetry": 0.12}, "F10": {"Vzz_1e21_V_per_m2": 27.7, "asymmetry": 0.2}}}, "ground_state": {"method": "r²SCAN+rVV10", "program": "dft", "energy_above_hull_meV_per_atom": 439, "magnetic_order": "none"}, "notes_on_the_results": {"notes": ["By Löwdin's projections, B's p orbital along the axis of Vzz holds 0.92 electrons, and the two across it 0.70 each on average. These counts move charge from anions to cations, so they compare only between sites with like neighbours, and to about 0.03 electron. In our tests such counts followed large changes of a gradient, but not always those of about 10%.", "Where the asymmetry is near 1, Vzz's sign and axis say little.", "The remaining notes are on the crystal's structure and ground state.", "Its volume ends 6% smaller than in the measured structure from which it began. The calculation leaves out thermal and zero-point expansion."]}, "run_times": {"this_property": ["r²SCAN+rVV10 single point with electric field gradients (80 atoms, 60 k-points): 58 s on 16 vCPUs (Intel Xeon).", "r²SCAN+rVV10 single point (80 atoms, 60 k-points): 2.2 min on 16 vCPUs (Intel Xeon).", "Together these used 50 vCPU-minutes."]}}